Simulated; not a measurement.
{"formula": "SrFe12O19", "space_group": "P6_3/mmc", "property": "magnetic ordering temperature, exchange couplings and magnons", "method": {"name": "r²SCAN linear response, with a classical Monte Carlo", "program": "The DFT code and UppASD 6.0.2"}, "notes": ["The spins are turned slightly, with all the electrons free to relax, and the energy is mapped on E = −Σ J e·e over pairs of unit vectors, so a positive J favours parallel spins.", "In a ferrimagnet the Curie–Weiss temperature describes only the susceptibility far above the transition, and says little about the transition itself.", "The response leaves out the U with which the crystal was relaxed.", "The Curie–Weiss temperature is much rougher than an ordering temperature, and can have the wrong sign where couplings compete.", "A coupling's neighbours are the number of such pairs that an atom of its first site has, on average.", "With the same couplings, quantum spins S would have mean-field and Curie–Weiss temperatures (S + 1)/S times as large as these classical ones.", "An element's sites are numbered as they come in the structure.", "The remaining notes are on the crystal's structure and ground state.", "In our tests on oxides, the gap in r²SCAN with a U missed measured ones by 0.5 eV on average, and was about as often too wide as too narrow.", "r²SCAN+U can choose the wrong magnetic order, or give one to a crystal that really has none."], "values": {"curie_temperature_K": 703, "mean_field_temperature_K": 1040, "curie_weiss_temperature_K": -1280, "model_keeps_the_order": true, "magnon_bandwidth_meV": 185, "spin_wave_stiffness_meV_Å2": 513, "exchange_stiffness_pJ_per_m": 12, "mean_spins_with_what_they_induce_μB": {"Fe1": 4.72, "Fe2": 4.65, "Fe3": 4.56, "Fe4": 4.5, "Fe5": 4.79}, "chief_couplings": [{"pair": "Fe4–Fe4", "distance_Å": 2.72, "neighbours": 1, "spins": "parallel", "J_meV": 1.0}, {"pair": "Fe5–Fe5", "distance_Å": 2.91, "neighbours": 2, "spins": "parallel", "J_meV": -20.4}, {"pair": "Fe5–Fe5", "distance_Å": 2.99, "neighbours": 2, "spins": "parallel", "J_meV": -13.4}, {"pair": "Fe1–Fe5", "distance_Å": 3.05, "neighbours": 6, "spins": "parallel", "J_meV": 2.2}, {"pair": "Fe1–Fe3", "distance_Å": 3.46, "neighbours": 6, "spins": "opposed", "J_meV": -44.2}, {"pair": "Fe4–Fe5", "distance_Å": 3.5, "neighbours": 6, "spins": "opposed", "J_meV": -45.1}, {"pair": "Fe3–Fe5", "distance_Å": 3.5, "neighbours": 6, "spins": "opposed", "J_meV": -27.9}, {"pair": "Fe3–Fe5", "distance_Å": 3.57, "neighbours": 3, "spins": "opposed", "J_meV": -37.4}, {"pair": "Fe2–Fe4", "distance_Å": 3.67, "neighbours": 6, "spins": "opposed", "J_meV": -52.0}, {"pair": "Fe2–Fe5", "distance_Å": 3.67, "neighbours": 6, "spins": "parallel", "J_meV": -17.0}]}, "measured": ["The measured magnetic order is ferrimagnetic, by SQUID magnetometry, on a polycrystal (Hu et al., ACS Applied Materials & Interfaces, 2022).", "The measured Curie temperature is about 738 K, by differential scanning calorimetry, on a polycrystal (Hu et al., ACS Applied Materials & Interfaces, 2022).", "A real order can be non-collinear, or repeat over a longer distance than any of the few arrangements that are calculated.", "Measured: Curie temperature 750 K (M-type hexaferrite).", "Measured: Curie temperature 720 K (ceramic, Grade 8 sintered magnet)."], "structure": {"cell": {"a": 5.901, "c": 23.041}, "sites": [["Sr", "2c", "1/3", "2/3", 0.25], ["Fe", "2a", 0, 0, 0], ["Fe", "2b", 0, 0, 0.25], ["Fe", "4f", "1/3", "2/3", 0.5272], ["Fe", "4f", "1/3", "2/3", 0.6909], ["Fe", "12k", 0.1688, 0.3376, 0.1092], ["O", "4e", 0, 0, 0.1521], ["O", "4f", "1/3", "2/3", 0.0553], ["O", "6h", 0.8181, 0.6362, 0.25], ["O", "12k", 0.1569, 0.3138, 0.5526], ["O", "12k", 0.4957, 0.9914, 0.1514]], "relaxed_in": "r²SCAN+U (U = 2.5 eV on Fe)", "starting_structure": "a measured one from the Crystallography Open Database"}, "ground_state": {"method": "r²SCAN+U", "program": "dft", "energy_above_hull_meV_per_atom": 1, "magnetic_order": "ferrimagnetic"}, "notes_on_the_results": {"notes": ["In this calculation it is an insulator. The moments on O1 (0.48 μB), O2 (0.12 μB), O4 (0.11 μB) and O5 (0.23 μB) count as induced, and not as spins. Induced moments are by Hirshfeld's partitioning.", "All of one atom's couplings add up to: Fe1 +273, Fe2 +212, Fe3 +396, Fe4 +418, Fe5 +96.9 meV. In such a sum each counts as positive where it favours this order. The model fades them out between 7 and 14 Å, and each sum is of the faded ones, though the chief couplings are given whole. In the model, parallel spins lie 280 meV per spin above this order, with the structure held.", "In the model this order is stable against every small turn, so no spiral, canting or other order lies lower.", "The magnons are from linear spin-wave theory without anisotropy. Their stiffness is the geometric mean of three principal values that run from 390 to 590 meV Å².", "The response is on a k-mesh of 72 points, with a smearing of 0.05 eV.", "For Cr, Mn, Fe and Ni, r²SCAN's couplings are usually too strong (judging by Alaei et al., arXiv:2504.15764). Classical spins order too low, which partly hides that in the temperature."]}, "run_times": {"this_property": ["r²SCAN single point (64 atoms, 50 k-points, spin-polarised, light settings): 20 s on 16 vCPUs (AMD EPYC).", "r²SCAN single point with exchange couplings (64 atoms, 72 k-points, spin-polarised): 29 min on 60 vCPUs (Intel Xeon).", "UppASD, classical Heisenberg Monte Carlo temperature scan with the model's ground state and spin waves (24 spins and 4,774 couplings per cell, supercells of some thousands of spins): 12 min on 2 vCPUs (AMD EPYC).", "Together these used 29 vCPU-hours."]}}